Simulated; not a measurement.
{"formula": "Ba5P4", "space_group": "Pnma", "property": "relaxed structure and formation energy", "method": {"name": "r²SCAN+rVV10", "program": "dft", "known_error": "On compounds with a large volume per atom in our tests, it missed measured formation enthalpies by 0.06 eV per atom and volumes by 1.7% on average. Its competing phases and elements may have used any of our builds. Put on one zero, their energies agreed within 0.13 meV per atom in nine of ten, but about one magnetic run in fifty ended in another state."}, "notes": ["A learned potential took the relaxation's first steps, and DFT finished it. No distortion of lower symmetry was looked for, except any that an order of spins or orbitals brings, so the crystal may be unstable against one.", "The hull is built from a list of measured and predicted phases of these elements, in the same method. Most of those were relaxed by a learned potential and then loosely by DFT, which in a few left the potential's cell as it was.", "A label such as Ba1 counts that element's sites, in the structure's order.", "The formation energy is relative to bcc Ba and black P (measured enthalpies usually start from red P or else from white P, which lies higher).", "The gap in r²SCAN+rVV10 is typically 20 to 30% too narrow, by our tests."], "values": {"formation_energy_eV_per_atom": -1.291, "energy_above_hull_meV_per_atom": 0, "cohesive_energy_eV_per_atom": 4.1, "band_gap_eV": 1.16, "gap_is_direct": false, "least_direct_gap_eV": 1.32, "density_g_per_cm3": 4.64, "volume_Å3_per_atom": 32.25, "magnetic_order": "none", "dimensions_of_bonding": 3, "is_polar": false, "nearest_neighbours_Å": {"P–P": 2.3, "Ba–P": 3.18}, "neighbours": {"Ba1": "6 P at 3.27 to 3.55 Å [BaP₆ octahedron]", "Ba2": "6 P at 3.20 to 3.63 Å", "Ba3": "6 P (5 at 3.18 to 3.32 and 1 at 3.80 Å) and 1 Ba at 3.70 Å", "P1": "1 P at 2.30 Å and 8 Ba at 3.32 to 3.80 Å", "P2": "1 P at 2.30 Å and 8 Ba at 3.32 to 3.63 Å", "P3": "7 Ba at 3.18 to 3.35 Å"}, "lowest_mixture_of_other_formulas": [{"formula": "Ba4P3", "space_group": "Pbam", "share_of_atoms": 0.778, "formation_energy_eV_per_atom": -1.28, "structure_is_from": "the Materials Project"}, {"formula": "BaP", "space_group": "P-62m", "share_of_atoms": 0.222, "formation_energy_eV_per_atom": -1.242, "structure_is_by_analogy": true}], "energy_above_that_mixture_meV_per_atom": -19}, "measured": ["Measured at an unlisted temperature: a = 8.330 Å, b = 16.503 Å and c = 8.405 Å (Derrien et al., Zeitschrift für anorganische und allgemeine Chemie 629, 1601, 2003; COD 1536401). The relaxed volume is 0.5% larger. In the measured cell, the relaxed fractional coordinates put every atom within 0.11 Å of its measured place.", "Measured: volume 32.10 Å³/atom (diffraction)."], "structure": {"cell": {"a": 8.346, "b": 16.501, "c": 8.432}, "sites": [["Ba", "4c", 0.2398, 0.25, 0.0075], ["Ba", "8d", 0.0618, 0.1012, 0.6721], ["Ba", "8d", 0.0991, 0.6041, 0.844], ["P", "4c", 0.1366, 0.25, 0.4154], ["P", "4c", 0.332, 0.25, 0.6071], ["P", "8d", 0.2416, 0.0521, 0.0139]], "relaxed_in": "r²SCAN+rVV10", "before_relaxation": {"source": "a measured one from the Crystallography Open Database", "space_group": "Pnma", "cell": {"a": 8.33, "b": 16.503, "c": 8.405}, "sites": [["Ba", "4c", 0.2456, 0.25, 0.0021], ["Ba", "8d", 0.073, 0.1022, 0.6674], ["Ba", "8d", 0.0888, 0.6037, 0.8394], ["P", "4c", 0.1449, 0.25, 0.4076], ["P", "4c", 0.342, 0.25, 0.5999], ["P", "8d", 0.2459, 0.0527, 0.0061]]}}, "notes_on_the_results": {"notes": ["Through its 6 P, Ba1 shares faces with 8 Ba, and corners with 16 Ba (Ba–P–Ba 115 to 143°). Through their 6 P, Ba2 and Ba3 each share faces with 4 Ba, edges with 7 Ba, and corners with 13 Ba (Ba–P–Ba 107 to 150°).", "Another structure of this formula, one from the Materials Project in space group Cmce, is level with the crystal, and has nearly the same volume.", "The relaxed crystal is itself among the listed phases, one from the Materials Project, and the Materials Project or the COD lists a sample in its space group.", "No moments survive from a start with parallel spins.", "The band gap is indirect, from Γ to a point near k = (0.47, 0, 0). The least direct gap lies at Γ. Here k is in the reciprocal axes of the conventional cell."]}, "run_times": {"relaxation_and_ground_state": ["The learned potential PET-MAD, first guess at the structure, which DFT may not use (36 atoms): 14 s on 4 vCPUs (Intel Xeon).", "r²SCAN+rVV10 single point, 2 runs (36 atoms): 15 s (8 k-points, spin-polarised) and 24 s (48 k-points) on 16 vCPUs (AMD EPYC).", "r²SCAN+rVV10 relaxation (36 atoms, 8 k-points, 11 steps): 42 s on 16 vCPUs (AMD EPYC).", "r²SCAN+rVV10 single point with band energies, 6 runs (36 atoms, 8 k-points): from 12 s (bands at 5 k-points) to 29 s (bands at 28 k-points) on 16 vCPUs (AMD EPYC), summing to 1.9 min.", "Together these used 53 vCPU-minutes."]}}